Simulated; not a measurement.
{"formula": "AcPuN3", "space_group": "C2/m", "property": "relaxed structure and formation energy", "method": {"name": "r²SCAN", "program": "dft", "known_error": "On compounds of Pa to Cm in our tests, with or without rVV10, it missed over 50 measured formation enthalpies by 0.07 to 0.08 eV per atom and 147 volumes by 2.2% on average."}, "notes": ["A learned potential took the relaxation's first steps, and DFT finished it. No distortion of lower symmetry was looked for, except any that an order of spins or orbitals brings, so the crystal may be unstable against one.", "The values with spin–orbit coupling rest on a further run, with no atom moved and the spins started along c. All the others leave it out. With Pa to Cm we haven't tested the coupling's effect on the formation energy against measurement, and it can differ much between functionals and between programs.", "The hull is built from a list of measured and predicted phases of these elements, in the same method. Most of those were relaxed by a learned potential and then loosely by DFT, which in a few left the potential's cell as it was.", "In our tests the cohesive energies of Th to Cm missed by up to 1 eV per atom.", "The density takes Pu's mass number as 244.", "A label such as Pu1 counts that element's sites, in the structure's order.", "The formation energy is relative to fcc Ac, distorted δ-Pu (not its usual form, antiferromagnetic in r²SCAN, unlike the real metal) and N₂ molecules.", "Our list of phases has no other structure of this formula, so none was compared.", "A partly filled 5f shell has several states in r²SCAN, and a calculation can end in one that is up to 0.1 eV per atom above the lowest, with another gap and another ranking of the magnetic orders.", "The moments on plutonium are the spins alone, without the orbital moment, which opposes the spin and is usually as large or larger. The real moments on plutonium, and their order, may be quite different, or they may vanish.", "Actinium and plutonium have no stable isotopes, so this crystal is radioactive.", "With spin–orbit coupling a gap in r²SCAN is usually too narrow, so it needn't be nearer the real one than the gap without.", "r²SCAN can choose the wrong magnetic order, or give one to a crystal that really has none."], "caution": "Some of these results are doubtful; see the notes after them.", "values": {"formation_energy_eV_per_atom": -1.302, "energy_above_hull_meV_per_atom": 0, "cohesive_energy_eV_per_atom": 5.53, "band_gap_eV": 0.65, "gap_is_direct": false, "least_direct_gap_eV": 0.7, "density_g_per_cm3": 10.93, "volume_Å3_per_atom": 15.59, "magnetic_order": "antiferromagnetic", "kind_of_order_is_decided_in_this_method": false, "net_moment_μB_per_formula_unit": 0.0, "formation_energy_with_spin_orbit_eV_per_atom": -1.378, "band_gap_with_spin_orbit_eV": 0.48, "dimensions_of_bonding": 3, "is_polar": false, "nearest_neighbours_Å": {"Pu–N": 1.91, "Ac–N": 2.69}, "neighbours": {"Ac": "12 N at 2.69 to 3.47 Å, 8 Pu at 3.62 to 3.87 Å and 6 Ac at 4.18 to 4.39 Å [distorted AcN₁₂ cuboctahedron]", "Pu1": "6 N (2 at 1.91 and 4 at 2.31 Å, the nearest two 180° apart) and 8 Ac (4 at 3.69, 2 at 3.70 and 2 at 3.73 Å) [PuN₆ octahedron, uneven bonds, angles 86 to 94°]", "Pu2": "6 N (4 at 2.05 and 2 at 2.42 Å) and 8 Ac (2 at 3.62, 4 at 3.66 and 2 at 3.87 Å) [PuN₆ octahedron, uneven bonds]", "N1": "2 Pu at 1.91 and 2.42 Å (156° apart) and 3 Ac (1 at 2.69 and 2 at 3.06 Å)", "N2": "2 Pu at 2.05 and 2.31 Å (160° apart) and 4 Ac (2 at 2.71 to 2.74 and 2 at 3.25 to 3.40 Å)"}, "lowest_mixture_of_other_formulas": [{"formula": "AcPu2N4", "space_group": "Fd-3m", "share_of_atoms": 0.467, "formation_energy_eV_per_atom": -1.387, "structure_is_by_analogy": true}, {"formula": "Ac2PuN4", "space_group": "I4/mmm", "share_of_atoms": 0.467, "formation_energy_eV_per_atom": -1.294, "structure_is_from": "OQMD"}, {"formula": "N2", "space_group": "Pa-3", "share_of_atoms": 0.067, "formation_energy_eV_per_atom": -0.016, "structure_is_from": "the Materials Project"}], "energy_above_that_mixture_meV_per_atom": -49}, "structure": {"cell": {"a": 10.25, "b": 6.003, "c": 6.144, "beta": 124.44}, "sites": [["Ac", "4i", 0.2472, 0, 0.7363], ["Pu", "2a", 0, 0, 0], ["Pu", "2d", 0, 0.5, 0.5], ["N", "4i", 0.2212, 0, 0.1485], ["N", "8j", 0.044, 0.2633, 0.3095]], "relaxed_in": "r²SCAN", "before_relaxation": {"source": "a calculated one from the Alexandria database", "space_group": "C2/m", "cell": {"a": 10.36, "b": 5.994, "c": 6.103, "beta": 124.75}, "sites": [["Ac", "4i", 0.2477, 0, 0.7403], ["Pu", "2a", 0, 0, 0], ["Pu", "2d", 0, 0.5, 0.5], ["N", "4i", 0.2297, 0, 0.1583], ["N", "8j", 0.0399, 0.2592, 0.3024]]}}, "notes_on_the_results": {"notes": ["The lowest orders lie so close that the rougher and the final runs rank them differently, so the kind of order isn't decided.", "Through its 12 N, Ac shares faces with 6 Ac and 8 Pu, and corners with 12 Ac. Through its 6 N, each Pu shares faces with 8 Ac, and corners with 6 Pu (Pu–N–Pu 156 to 160°).", "The relaxed crystal is itself among the listed phases, one from Alexandria.", "Its gap is called direct or indirect in the zone of the magnetic cell, which is twice as large as the crystal's primitive cell and folds its bands. r²SCAN puts the filled 5f levels of plutonium too high and the empty ones too low, so the real gap may be much wider than r²SCAN's.", "Spin–orbit coupling changes the gap by at most a third, and on average narrows the direct gaps by under a third of the least one, so the bands are taken not to be inverted by it.", "A run with spin–orbit coupling can settle in several states, so it was started both afresh and from the saved density of a run without the coupling. The two ended 2 meV per Pu atom apart, which is too close to rank. The values with the coupling are those of the start from the density, and the fresh start had a gap of 0.42 eV. These starts can't rule out a still lower state. Each run that read the density was on the DFT code, and its time includes a repeat of the run that saved it."]}, "run_times": {"relaxation_and_ground_state": ["The learned potential PET-OMat, first guess at the structure, which DFT may not use (10 atoms): 8 s on 4 vCPUs (AMD EPYC).", "r²SCAN single point, 5 runs (10 atoms): from 10 s (5×5×5 k-mesh, light settings) to 28 s (5×5×5 k-mesh, spin-polarised, light settings) on 4 vCPUs (AMD EPYC), summing to 1.9 min.", "r²SCAN single point, 22 runs (spin-polarised): from 17 s (20 atoms, 64 k-points, light settings) to 10 min (40 atoms, 32 k-points, light settings) on 16 vCPUs, summing to 36 min.", "r²SCAN relaxation, 3 runs (spin-polarised): from 54 s (10 atoms, 5×5×5 k-mesh, 8 steps) to 3.7 min (10 atoms, 288 k-points, 12 steps) on 16 vCPUs (AMD EPYC), summing to 6.0 min.", "r²SCAN single point with band energies, 4 runs (20 atoms, spin-polarised): from 36 s (36 k-points, bands at 12 k-points) to 5.2 min (126 k-points, bands at 145 k-points) on 16 vCPUs (Intel Xeon), summing to 12 min.", "r²SCAN+SOC single point with band energies, 2 runs (20 atoms, 36 k-points): 3.9 min (bands at 12 k-points) and 25 min (with a search for the band edges over many further k-points) on 16 vCPUs.", "r²SCAN+SOC single point with band energies, 2 runs (20 atoms, 36 k-points): 21 min (bands at 12 k-points) and 84 min (with a search for the band edges over many further k-points) on 4 vCPUs (Intel Xeon).", "Together these used 29 vCPU-hours."]}}